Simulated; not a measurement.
{"formula": "Y5CoSb2", "space_group": "Pnma", "property": "a calculation that gave no result", "of": {"calculation": "a Mössbauer calculation", "settings": {"element": "Sb"}}, "method": {"name": "a Mössbauer calculation, for the crystal as relaxed in r²SCAN+rVV10", "program": "dft"}, "notes": ["The remaining notes are on the crystal's structure and ground state.", "r²SCAN+rVV10 can give a metal moments that are too large, or that the real one lacks, and can choose the wrong order."], "caution": "The crystal's structure or ground state is in some doubt; see the notes after the results.", "structure": {"cell": {"a": 12.118, "b": 8.788, "c": 7.913}, "sites": [["Y", "4c", 0.0017, 0.25, 0.0484], ["Y", "4c", 0.1937, 0.25, 0.625], ["Y", "4c", 0.293, 0.25, 0.1604], ["Y", "8d", 0.0674, 0.5392, 0.3209], ["Co", "4c", 0.0106, 0.25, 0.4268], ["Sb", "8d", 0.1724, 0.0082, 0.9316]], "relaxed_in": "r²SCAN+rVV10", "starting_structure": "a calculated one from the Materials Cloud three-dimensional crystals database, as copied in the data set Massive Atomic Diversity"}, "ground_state": {"method": "r²SCAN+rVV10", "program": "dft", "energy_above_hull_meV_per_atom": 0, "magnetic_order": "antiferromagnetic"}, "notes_on_the_results": {"notes": ["The electrons settled in another state when they were calculated again.", "The remaining notes are on the crystal's structure and ground state.", "Against the structure on which the magnetic orders were first compared, the lowest one's relaxation strains the crystal by up to 1.6%.", "A further run with spin–orbit coupling ended with markedly other moments than the ground state's, which may or may not be the coupling's doing."]}, "run_times": {"this_calculation": ["r²SCAN+rVV10 single point with electric field gradients, 4 runs (32 atoms, spin-polarised): from 14 min (72 k-points) to 30 min (120 k-points) on 16 vCPUs (AMD EPYC), summing to 81 min."]}}